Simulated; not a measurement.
{"material": "amorphous InGaZnO₄", "defect": "interstitial N", "method": "These results are calculated by density functional theory, in the hybrid HSE06 unless a key names another functional. The film is modelled by 6 periodic cells, with no surface, which were chosen from 8 for a low energy and a wide gap. First the learned potential PET-MAD-S 1.6 quenched them from the melt at about 60 K/ps, with springs to keep hot anions from pairing. r²SCAN then aged each by keeping whichever of over 100 local disturbances lowered it, and r²SCAN+rVV10 relaxed it to zero stress. Plain r²SCAN then relaxed its atoms once more. Each site is a random hollow of a cell. The film only relaxes about the defect, and isn't melted or annealed with it, so an impurity that was there during growth may be bonded otherwise. The search can move the defect by a bond or more, and to another place at each charge. Our plane-wave PAW DFT code relaxed each charge at fixed volume and spin, first in r²SCAN (500 eV) from distorted starts and from the neighbouring charges' structures, and then in HSE06 (450 eV) from the best of those, at the k-point (¼, ¼, ¼), with Γ too for the band edges. Spin–orbit coupling and zero-point motion are left out. Charged cells have Kumagai and Oba's correction, and vertical levels that of Gake et al., both in our own code, with the film's dielectric constants from perturbation theory in r²SCAN, at Γ in one to three of its cells.", "known_error": "In our tests, mostly on vacancies, H and main-group guests in oxides and nitrides, a site's thermodynamic level in HSE06 moved by 0.05 eV in VASP at the same structures (root mean square), by 0.2 in a cell four times as large, and by 0.2 with 60% more starts, which moved a mean of six sites by 0.1. Most hardly moved, and a few by 1 eV or more. Those starts moved HSE06's vertical levels by 0.4 eV, and formation energies in both HSE06 and r²SCAN by 0.2, apart from two sites in Si₃N₄. Where we compared them, HSE06's gaps of such cells lay from about 1.5 eV under measured ones (SiO₂ and AlN) to about 1 over (Nb₂O₅), so whether a level near an edge is in a real film's gap isn't settled.", "check_against_measurements": "In HSE06, eleven vertical levels in amorphous oxides were 0.9 eV from measured absorption, photoemission and detrapping energies (root mean square), which misses our bar of 0.6, though an absorption also has the attraction that these leave out. The error in a change was 1.2 eV, against 2.1 for predicting none. HSE06's thermodynamic levels in two silicate glasses failed against redox potentials in melts: under 80% of pairs were in order, and changes were worse than predicting none. A melt compensates each charge and these cells don't, and the errors follow the defect's charge, by about 1 eV for each unit.", "definitions": "A level is the Fermi level at which two relaxed charges are equal in energy, whatever barrier lies between them. A vertical level keeps the atoms of its first charge, and has no attraction between electron and hole. Each method's edges are its own highest filled and lowest empty levels of the same cell with nothing added. They can be tail states, and they and the film's own traps can lie on the miscoordinated atoms that a fast quench leaves. U is the level at which a charge gains an electron less that at which it loses one. It is given only at sites where every carrier is on or beside the defect, so its mean needn't be the difference of the mean levels. A carrier counts as spread if under about half of it lies in a sphere of 15 atoms' volume. So small a cell can't hold a shallow, hydrogen-like state. A state with no unpaired electron is spin-restricted. Each method has its own state of each charge, which is the lowest that it found, except that one with a spread carrier has to be 0.7 eV lower to count, and one with a carrier trapped elsewhere 0.5 eV. Charges that weren't tried can be lower, as the film itself can trap further carriers. A bond is any contact within 0.45 Å of the covalent radii's sum that no third atom bridges at over 80°. Formation energies have the Fermi level at the method's own valence edge, and exchange atoms with N₂ molecules. They leave out what the glass itself gained, where undoing the defect shows a gain.", "charges_tried": ["+1", "0", "−1", "−2", "−3"], "sites": 6, "levels": [{"charges": "+1/0", "above_valence_edge_in_hse06_ev": {"mean": 1.95, "standard_deviation": 0.29, "sites": 6}, "below_conduction_edge_in_hse06_ev": {"mean": 0.74, "standard_deviation": 0.33, "sites": 6}, "above_valence_edge_by_site_in_hse06_ev": [1.5, 1.87, 1.99, 2.36, 2.13, 1.88], "above_valence_edge_in_r2scan_ev": {"mean": 1.02, "standard_deviation": 0.34, "sites": 6}}, {"charges": "0/−1", "above_valence_edge_in_hse06_ev": {"mean": 2.41, "standard_deviation": 0.46, "sites": 6}, "below_conduction_edge_in_hse06_ev": {"mean": 0.28, "standard_deviation": 0.42, "sites": 6}, "above_valence_edge_by_site_in_hse06_ev": [2.85, 1.6, 2.35, 2.31, 2.49, 2.84], "above_valence_edge_in_r2scan_ev": {"mean": 1.48, "standard_deviation": 0.42, "sites": 6}, "notes_on_hse06": ["At 2 of the 6 sites it lies above the conduction edge, so charge −1 is at best metastable."]}, {"charges": "−1/−2", "above_valence_edge_in_hse06_ev": {"mean": 3.71, "standard_deviation": 0.43, "sites": 6}, "below_conduction_edge_in_hse06_ev": {"mean": -1.02, "standard_deviation": 0.4, "sites": 6}, "above_valence_edge_by_site_in_hse06_ev": [4.45, 3.86, 3.49, 3.3, 3.37, 3.8], "above_valence_edge_in_r2scan_ev": {"mean": 2.58, "standard_deviation": 0.38, "sites": 6}, "notes_on_hse06": ["At all 6 sites it lies above the conduction edge, so charge −2 is at best metastable."]}, {"charges": "−2/−3", "above_valence_edge_in_hse06_ev": {"mean": 2.78, "standard_deviation": 0.37, "sites": 6}, "below_conduction_edge_in_hse06_ev": {"mean": -0.09, "standard_deviation": 0.39, "sites": 6}, "above_valence_edge_by_site_in_hse06_ev": [3.27, 2.88, 2.77, 2.9, 2.7, 2.13], "above_valence_edge_in_r2scan_ev": {"mean": 1.94, "standard_deviation": 0.4, "sites": 6}, "notes_on_hse06": ["At 5 of the 6 sites it lies above the conduction edge, so charge −3 is at best metastable.", "At 1 of the 6 sites neither charge is the lowest anywhere in the gap."]}, {"charges": "+1/−1", "above_valence_edge_in_hse06_ev": {"mean": 2.18, "standard_deviation": 0.23, "sites": 6}, "below_conduction_edge_in_hse06_ev": {"mean": 0.51, "standard_deviation": 0.23, "sites": 6}, "above_valence_edge_by_site_in_hse06_ev": [2.17, 1.74, 2.17, 2.33, 2.31, 2.36], "above_valence_edge_in_r2scan_ev": {"mean": 1.25, "standard_deviation": 0.24, "sites": 6}}, {"charges": "−1/−3", "above_valence_edge_in_hse06_ev": {"mean": 3.24, "standard_deviation": 0.33, "sites": 6}, "below_conduction_edge_in_hse06_ev": {"mean": -0.55, "standard_deviation": 0.33, "sites": 6}, "above_valence_edge_by_site_in_hse06_ev": [3.86, 3.37, 3.13, 3.1, 3.03, 2.97], "above_valence_edge_in_r2scan_ev": {"mean": 2.26, "standard_deviation": 0.31, "sites": 6}, "notes_on_hse06": ["At all 6 sites it lies above the conduction edge, so charge −3 is at best metastable."]}], "vertical_levels": [{"from_charge": "+1", "to_charge": "0", "above_valence_edge_in_hse06_ev": {"mean": 3.13, "sites": 1}, "below_conduction_edge_in_hse06_ev": {"mean": -0.36, "sites": 1}, "above_valence_edge_by_site_in_hse06_ev": [3.13, null, null, null, null, null], "notes_on_hse06": ["At 1 of the 6 sites it lies within the conduction band.", "At 5 of the 6 sites there is no value, as a carrier lay away from the defect, the orbital nearest the gap wasn't the defect's, the changed state wasn't found on it, or a calculation failed. The mean leaves such sites out."]}, {"from_charge": "0", "to_charge": "+1", "above_valence_edge_in_hse06_ev": {"mean": 0.44, "standard_deviation": 0.24, "sites": 5}, "below_conduction_edge_in_hse06_ev": {"mean": 2.26, "standard_deviation": 0.33, "sites": 5}, "above_valence_edge_by_site_in_hse06_ev": [0.14, null, 0.3, 0.49, 0.78, 0.5], "notes_on_hse06": ["At 1 of the 6 sites there is no value, as a carrier lay away from the defect, the orbital nearest the gap wasn't the defect's, the changed state wasn't found on it, or a calculation failed. The mean leaves such sites out."]}, {"from_charge": "0", "to_charge": "−1", "above_valence_edge_in_hse06_ev": {"mean": 3.75, "sites": 1}, "below_conduction_edge_in_hse06_ev": {"mean": -1.13, "sites": 1}, "above_valence_edge_by_site_in_hse06_ev": [null, 3.75, null, null, null, null], "notes_on_hse06": ["At 5 of the 6 sites there is no value, as a carrier lay away from the defect, the orbital nearest the gap wasn't the defect's, the changed state wasn't found on it, or a calculation failed. The mean leaves such sites out.", "At 1 of the 6 sites it lies within the conduction band."]}, {"from_charge": "−1", "to_charge": "0", "above_valence_edge_in_hse06_ev": {"mean": 0.74, "standard_deviation": 0.34, "sites": 5}, "below_conduction_edge_in_hse06_ev": {"mean": 1.93, "standard_deviation": 0.35, "sites": 5}, "above_valence_edge_by_site_in_hse06_ev": [0.93, 0.35, 0.38, null, 0.99, 1.05], "notes_on_hse06": ["At 1 of the 6 sites there is no value, as a carrier lay away from the defect, the orbital nearest the gap wasn't the defect's, the changed state wasn't found on it, or a calculation failed. The mean leaves such sites out."]}, {"from_charge": "−2", "to_charge": "−1", "above_valence_edge_in_hse06_ev": {"mean": 0.76, "standard_deviation": 0.35, "sites": 5}, "below_conduction_edge_in_hse06_ev": {"mean": 1.91, "standard_deviation": 0.37, "sites": 5}, "above_valence_edge_by_site_in_hse06_ev": [1.29, 0.66, 0.8, 0.3, 0.77, null], "notes_on_hse06": ["At 1 of the 6 sites there is no value, as a carrier lay away from the defect, the orbital nearest the gap wasn't the defect's, the changed state wasn't found on it, or a calculation failed. The mean leaves such sites out."]}, {"from_charge": "−2", "to_charge": "−3", "above_valence_edge_in_hse06_ev": {"mean": 3.7, "standard_deviation": 0.31, "sites": 2}, "below_conduction_edge_in_hse06_ev": {"mean": -1.06, "standard_deviation": 0.5, "sites": 2}, "above_valence_edge_by_site_in_hse06_ev": [null, null, null, null, 3.91, 3.48], "notes_on_hse06": ["At 4 of the 6 sites there is no value, as a carrier lay away from the defect, the orbital nearest the gap wasn't the defect's, the changed state wasn't found on it, or a calculation failed. The mean leaves such sites out.", "At 2 of the 6 sites it lies within the conduction band."]}, {"from_charge": "−3", "to_charge": "−2", "above_valence_edge_in_hse06_ev": {"mean": 1.45, "standard_deviation": 0.33, "sites": 5}, "below_conduction_edge_in_hse06_ev": {"mean": 1.22, "standard_deviation": 0.36, "sites": 5}, "above_valence_edge_by_site_in_hse06_ev": [1.92, 1.24, 1.33, 1.11, 1.65, null], "notes_on_hse06": ["At 1 of the 6 sites there is no value, as a carrier lay away from the defect, the orbital nearest the gap wasn't the defect's, the changed state wasn't found on it, or a calculation failed. The mean leaves such sites out."]}], "u_by_charge_in_hse06_ev": {"0": {"mean": 0.45, "standard_deviation": 0.61, "sites": 6}, "−1": {"mean": 1.3, "standard_deviation": 0.53, "sites": 6}, "−2": {"mean": -0.93, "standard_deviation": 0.45, "sites": 6}}, "states_in_hse06": [{"charge": "+1", "sites_by_where_its_carriers_lie": {"on or beside the defect": 6}, "sites_where_it_is_the_lowest_of_the_charges_tried_somewhere_in_the_gap": 6, "sites_by_unpaired_electrons": {"0": 3, "2": 3}, "sites_by_element_with_most_spin": {"N": 3}, "sites_with_a_new_bond_between_anions": {"N–O": 6}, "spin_on_the_added_N_where_the_state_has_unpaired_electrons": {"mean": 1.09, "standard_deviation": 0.13, "sites": 3}, "bonds_of_the_added_N": {"O": {"mean_number": 1.2, "mean_length_angstrom": 1.28}, "Zn": {"mean_number": 1.0, "mean_length_angstrom": 2.13}, "In": {"mean_number": 0.7, "mean_length_angstrom": 2.3}, "Ga": {"mean_number": 0.3, "mean_length_angstrom": 1.99}}, "formation_energy_in_hse06_ev": {"mean": 1.32, "standard_deviation": 0.33, "sites": 6}, "formation_energy_in_r2scan_ev": {"mean": 2.05, "standard_deviation": 0.35, "sites": 6}}, {"charge": "0", "sites_by_where_its_carriers_lie": {"on or beside the defect": 6}, "sites_where_it_is_the_lowest_of_the_charges_tried_somewhere_in_the_gap": 4, "sites_by_unpaired_electrons": {"1": 6}, "sites_by_element_with_most_spin": {"N": 5, "O": 1}, "sites_with_a_new_bond_between_anions": {"N–O": 6}, "spin_on_the_added_N_where_the_state_has_unpaired_electrons": {"mean": 0.59, "standard_deviation": 0.09, "sites": 6}, "bonds_of_the_added_N": {"Ga": {"mean_number": 1.2, "mean_length_angstrom": 1.93}, "O": {"mean_number": 1.0, "mean_length_angstrom": 1.32}, "Zn": {"mean_number": 0.7, "mean_length_angstrom": 2.02}, "In": {"mean_number": 0.3, "mean_length_angstrom": 2.16}}, "formation_energy_in_hse06_ev": {"mean": 3.27, "standard_deviation": 0.32, "sites": 6}, "formation_energy_in_r2scan_ev": {"mean": 3.08, "standard_deviation": 0.28, "sites": 6}}, {"charge": "−1", "sites_by_where_its_carriers_lie": {"on or beside the defect": 6}, "sites_where_it_is_the_lowest_of_the_charges_tried_somewhere_in_the_gap": 4, "sites_by_unpaired_electrons": {"0": 6}, "sites_with_a_new_bond_between_anions": {"N–O": 6}, "bonds_of_the_added_N": {"Ga": {"mean_number": 1.5, "mean_length_angstrom": 1.96}, "Zn": {"mean_number": 1.2, "mean_length_angstrom": 2.0}, "O": {"mean_number": 1.0, "mean_length_angstrom": 1.46}, "In": {"mean_number": 0.3, "mean_length_angstrom": 2.14}}, "formation_energy_in_hse06_ev": {"mean": 5.68, "standard_deviation": 0.23, "sites": 6}, "formation_energy_in_r2scan_ev": {"mean": 4.56, "standard_deviation": 0.19, "sites": 6}}, {"charge": "−2", "sites_by_where_its_carriers_lie": {"on or beside the defect": 6}, "sites_where_it_is_the_lowest_of_the_charges_tried_somewhere_in_the_gap": 0, "sites_by_unpaired_electrons": {"1": 6}, "sites_by_element_with_most_spin": {"N": 6}, "spin_on_the_added_N_where_the_state_has_unpaired_electrons": {"mean": 0.77, "standard_deviation": 0.1, "sites": 6}, "bonds_of_the_added_N": {"Ga": {"mean_number": 1.2, "mean_length_angstrom": 1.91}, "Zn": {"mean_number": 1.2, "mean_length_angstrom": 2.04}, "In": {"mean_number": 1.0, "mean_length_angstrom": 2.19}}, "formation_energy_in_hse06_ev": {"mean": 9.39, "standard_deviation": 0.45, "sites": 6}, "formation_energy_in_r2scan_ev": {"mean": 7.14, "standard_deviation": 0.4, "sites": 6}}, {"charge": "−3", "sites_where_it_is_the_lowest_of_the_charges_tried_somewhere_in_the_gap": 0, "sites_by_unpaired_electrons": {"0": 6}, "bonds_of_the_added_N": {"Ga": {"mean_number": 1.8, "mean_length_angstrom": 1.89}, "Zn": {"mean_number": 1.2, "mean_length_angstrom": 1.98}, "In": {"mean_number": 1.0, "mean_length_angstrom": 2.18}}, "formation_energy_in_hse06_ev": {"mean": 12.17, "standard_deviation": 0.64, "sites": 6}, "formation_energy_in_r2scan_ev": {"mean": 9.08, "standard_deviation": 0.61, "sites": 6}}], "film": {"cells": 6, "atoms_in_a_cell": {"Ga": 15, "In": 15, "O": 60, "Zn": 15}, "atoms_of_all_its_cells_by_number_of_bonds_in_r2scan": {"Ga": {"4": 48, "5": 37, "6": 5}, "In": {"5": 43, "6": 47}, "O": {"2": 1, "3": 147, "4": 210, "5": 2}, "Zn": {"3": 1, "4": 60, "5": 28, "6": 1}}, "density_in_r2scan_rvv10_g_per_cm3": 6.09, "static_dielectric_constant_in_r2scan": 12.78, "electronic_dielectric_constant_in_r2scan": 4.14, "gap_in_hse06_ev": 2.69, "gap_in_r2scan_ev": 1.5, "cells_found_to_trap_one_hole_stably_with_nothing_added_in_hse06": "6 of 6", "level_of_that_hole_above_valence_edge_in_hse06_ev": {"mean": 0.62, "standard_deviation": 0.11, "sites": 6}, "cells_found_to_trap_one_electron_stably_with_nothing_added_in_hse06": "0 of 6"}, "run_times": ["a batch of r²SCAN relaxations in our DFT code, 249 runs (105 to 106 atoms): 16 to 1,327 s each on 16 vCPUs (AMD EPYC, Intel Xeon).", "a batch of r²SCAN single points in our DFT code, 6 runs (105 atoms): 10 to 14 s each on 16 vCPUs (AMD EPYC).", "a batch of HSE06 relaxations in our DFT code, 48 runs (2 to 106 atoms): 13 to 834 s each on 16 vCPUs (AMD EPYC, Intel Xeon).", "a batch of HSE06 single points in our DFT code, 12 runs (105 to 106 atoms): 35 to 1,371 s each on 16 vCPUs (AMD EPYC)."]}